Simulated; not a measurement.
{"formula": "ScF3", "space_group": "Pm-3m", "property": "infrared spectrum", "method": {"name": "r²SCAN, from the harmonic vibrations at Γ and the Born charges", "program": "dft", "known_error": "In our tests of r²SCAN on 200 measured infrared and Raman lines of 41 crystals, half of the frequencies were within 1.6% and nine in ten within 7%, soft ones worst, but no intensity was compared with a measurement."}, "notes": ["By symmetry, the optical modes are 2T1u, seen in infrared spectra alone; and T2u, seen in neither.", "The lines are at their harmonic, transverse frequencies. Stability away from Γ wasn't calculated. Intensities are areas, averaged over directions and for a mole of the formula as it's written. A relative one has the largest as 100, and is null where symmetry forbids the line. Only the main shares of the kinetic energy are given. A line with no motion named may still stretch bonds.", "The remaining notes are on the crystal's structure and ground state.", "The gap of a halide in r²SCAN is typically 25 to 35% too narrow, by our tests."], "values": {"infrared_active_lines": 2, "strongest_line_cm-1": 468, "its_intensity_km_per_mol": 1633, "total_intensity_km_per_mol": 2148, "highest_polar_longitudinal_frequency_cm-1": 672, "lines": [{"frequency_cm-1": 134, "symmetry": "T2u", "relative_intensity": null, "raman_active": false, "kinetic_energy": "F 100%"}, {"frequency_cm-1": 198, "symmetry": "T1u", "relative_intensity": 32, "raman_active": false, "kinetic_energy": "F 63%, Sc 37%"}, {"frequency_cm-1": 468, "symmetry": "T1u", "relative_intensity": 100, "raman_active": false, "kinetic_energy": "F 81%, Sc 19%", "motion": "stretches Sc–F"}]}, "structure": {"cell": {"a": 4.03}, "sites": [["Sc", "1a", 0, 0, 0], ["F", "3d", 0.5, 0, 0]], "relaxed_in": "r²SCAN", "starting_structure": "a measured one from the Crystallography Open Database"}, "measured": ["The measured highest infrared-active phonon that isn't an LO mode is 520 cm⁻¹, by infrared absorption (Piskunov et al., Physical Review B, 2016).", "A measured frequency includes anharmonicity, which a harmonic one leaves out, and a mode that the measurement doesn't see can lie higher."], "ground_state": {"method": "r²SCAN", "program": "dft", "energy_above_hull_meV_per_atom": 0, "magnetic_order": "none"}, "notes_on_the_results": {"notes": ["The Born charges, as means over directions and each element's atoms, are 3.90 for Sc and −1.30 for F. A flat surface's strongest phonon polariton, at which the permittivity is −1, lies at 610 cm⁻¹."]}, "run_times": {"this_property": ["r²SCAN DFPT Γ-point phonons, permittivity and Born charges with their ground state (4 atoms, 128 k-points, 128-point k-mesh for the density and further k-points of its own for the field's response): 10 s on 4 vCPUs (AMD EPYC)."]}}